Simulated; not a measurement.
{"formula": "LuCuS2", "space_group": "P3m1", "property": "surface energy and band edges", "of": {"face": "(1 0 -1 3)", "terminations": ["half a plane of Cu, with S at 0.22 Å beneath it as cut", "half a plane of Cu, with S at 0.08 Å beneath it as cut"]}, "method": {"name": "r²SCAN on a slab, with HSE06 for the band edges that are marked so", "program": "dft", "known_error": "We haven't tested such a face's values against measurement."}, "notes": ["The cut leaves half of one plane on each side, and a face that ends in a whole plane can have very different values.", "The slab's two sides differ, so its energy and stress are their means, and any pair of numbers is in the order of the terminations.", "The slab is bare and stoichiometric. A learned potential (PET-OMat) chose its cut and starting positions, from which r²SCAN relaxed it, with its middle held. A reconstruction may have been missed.", "The remaining notes are on the crystal's structure and ground state.", "r²SCAN puts Cu's and Ag's filled d levels too high, so such a compound's gap is typically 0.6 to 1.1 eV too narrow, and can close."], "caution": "Some of these results are doubtful; see the notes after them.", "structure": {"cell": {"a": 3.839, "c": 6.069}, "sites": [["Lu", "1a", 0, 0, 0], ["Cu", "1b", "1/3", "2/3", 0.3935], ["S", "1b", "1/3", "2/3", 0.7696], ["S", "1c", "2/3", "1/3", 0.267]], "relaxed_in": "r²SCAN", "starting_structure": "a calculated one from the Materials Project", "slab": {"atoms": 80, "thickness_A": 17.3, "surface_cell": {"a": 3.84, "b": 23.35, "gamma": 90.0}}}, "values": {"mean_surface_energy_J_per_m2": 0.66, "ionisation_energy_eV": null, "electron_affinity_eV": null, "mean_tensile_surface_stress_averaged_over_directions_N_per_m": 0.4, "outer_atoms_move_out_from_slab_middle_A": [{"Cu": -2.18}, {"Cu": -0.33}]}, "ground_state": {"method": "r²SCAN", "program": "dft", "energy_above_hull_meV_per_atom": 0, "magnetic_order": "none"}, "notes_on_the_results": {"notes": ["Once relaxed, the slab seems to have an electric field inside, which tilts its levels from one face to the other. So its levels are unreliable, and aren't given as values.", "Relaxing forms new Cu–S bonds of 2.43 Å in place of severed ones.", "It moves Cu atoms by up to 2.7 Å, so the values are of a face that has rearranged, and may no longer end as it was cut.", "The cut breaks 8.9 Cu–S (2.28 to 2.35 Å) and 4.5 Lu–S (2.62 to 2.75 Å) bonds per nm², besides 7.8 Lu–Cu (3.26 Å) contacts, for the two new faces together.", "Another cut of this face, which the learned potential puts about as low or lower, wasn't calculated to the end or failed a check."]}, "run_times": {"this_property": ["The learned potential PET-OMat, first guess at the structure, which DFT may not use (4 atoms): 18 s on 4 vCPUs (AMD EPYC).", "The learned potential PET-OMat, screening and relaxations of candidate slabs, 5 runs (at most 128 atoms): from 30 s (1 face) to 1.8 min (12 faces) on 16 vCPUs, summing to 4.6 min.", "r²SCAN single point, 17 runs: from 22 s (28 atoms, 18 k-points, cell with vacuum) to 8.6 min (80 atoms, 45 k-points, cell with vacuum) on 16 vCPUs (Intel Xeon), summing to 33 min.", "r²SCAN single point, 13 runs: from 6 s (4 atoms, 198 k-points) to 2.4 min (4 atoms, 2,760 k-points) on 4 vCPUs, summing to 12 min.", "r²SCAN relaxation in a fixed cell, 6 runs (cell with vacuum): from 32 s (28 atoms, 10 k-points, 5 steps) to 3.5 min (80 atoms, 6 k-points, 6 steps) on 16 vCPUs (Intel Xeon), summing to 8.7 min.", "r²SCAN single point with band energies, 3 runs (cell with vacuum): from 87 s (40 atoms, 18 k-points, bands at 21 k-points) to 5.4 min (80 atoms, 16 k-points, bands at 15 k-points) on 16 vCPUs (Intel Xeon), summing to 11 min.", "r²SCAN single point with band energies (4 atoms, 144 k-points, bands at 1 k-point): 5 s on 4 vCPUs (Intel Xeon).", "HSE06 single point with band energies (4 atoms, 144 k-points, bands at 1 k-point): 13 s on 16 vCPUs (Intel Xeon).", "HSE06 single point, 3 runs (cell with vacuum): from 1.9 min (28 atoms, 4 k-points) to 6.0 min (56 atoms, 5 k-points) on 16 vCPUs (Intel Xeon), summing to 11 min.", "Together these used 19 vCPU-hours.", "These runs were for 6 cuts of its faces together."]}}